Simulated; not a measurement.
{"formula": "RhBr3", "space_group": "C2/m", "property": "large polarons", "method": {"name": "r²SCAN+rVV10, by Fröhlich's model and Feynman's solution of it, from the band masses, the Born charges and the vibrations at Γ, with the response to a field in r²SCAN", "program": "dft", "known_error": "In our tests on six simple semiconductors and halides, the electrons' coupling lay within 20% of the value that follows from measurements in five (listed by Devreese, arXiv:cond-mat/0004497) and was half of it in CuCl (whose measured phonon we took from memory), and holes, edges of d or f bands and compounds of Pb, Bi or Po weren't tested."}, "notes": ["Spin–orbit coupling is left out. Where an edge is made of the levels of Br, other than s levels, it can change that carrier's mass severalfold, and the other values change with the mass.", "Masses are in electron masses, at the polar phonons' energy from each band edge, and α is the Fröhlich coupling. The model leaves out short-range forces, which can trap a carrier whatever its α.", "Here k is in the reciprocal vectors of the cell that is given.", "The remaining notes are on the crystal's structure and ground state.", "In our tests on compounds of Rh, Ir, Pd, Pt or Au with oxygen or a halogen, the gap in r²SCAN+rVV10 was typically 30 to 50% narrower than HSE06's, which may itself be too wide."], "caution": "Some of these results are doubtful; see the notes after them.", "values": {"electron_frohlich_coupling": 0.375, "electron_polaron_binding_meV": 8.0, "electron_polaron_mass_m_e": 1.2, "hole_frohlich_coupling": 0.463, "hole_polaron_binding_meV": 9.6, "hole_polaron_mass_m_e": 1.8, "mean_longitudinal_polar_phonon_meV": 21}, "structure": {"cell": {"a": 6.297, "b": 10.908, "c": 6.337, "beta": 108.15}, "sites": [["Rh", "4g", 0, 0.1666, 0], ["Br", "4i", 0.2235, 0, 0.2348], ["Br", "8j", 0.2472, 0.3254, 0.2325]], "relaxed_in": "r²SCAN+rVV10", "starting_structure": "a calculated one from the Materials Project"}, "ground_state": {"method": "r²SCAN+rVV10", "program": "dft", "energy_above_hull_meV_per_atom": 0, "magnetic_order": "none"}, "notes_on_the_results": {"notes": ["ε∞ is 6.18 and ε₀ is 6.74, and 1/ε∞ − 1/ε₀, as a mean over directions, is 0.0134. The longitudinal polar modes that screen most lie between 10 and 32 meV. One mean stands for them only roughly.", "Electrons, at a point near k = (0.17, 1, 0.35): the conductivity mass is 1.1, and α uses ⟨√m⟩² = 1.2. Summed over the polar modes, α is 0.37, and with a mean phonon of 21 meV the length √(ħ/2mω) is 12.4 Å. The polaron is bound by 8.0 meV, and its mass is 1.2. With the band's anisotropy, the coupling is taken to add to the polaron's mass as α = 0.43 would in a round band. By direction and band, the masses run from about 0.61 to 1.9 or more, so one mass stands for them only roughly. Another valley at a point near k = (0.29, 0, 0.17), 0.10 eV further from the gap, is left out.", "Holes, at the zone-boundary point k = (0, 1, 0): the conductivity mass is 1.7, and α uses ⟨√m⟩² = 1.7. Summed over the polar modes, α is 0.46, and with a mean phonon of 21 meV the length √(ħ/2mω) is 10.4 Å. The polaron is bound by 9.6 meV, and its mass is 1.8. Another valley at a point near k = (0.5, 0.5, 0), 0.06 eV further from the gap, is left out.", "With so narrow a calculated gap, ε∞ and a light band's mass can be far off, and the polarons' values with them."]}, "run_times": {"this_property": ["r²SCAN+rVV10 finite-difference Γ-point phonons with their ground state (8 atoms, 80 k-points): 31 s on 16 vCPUs (AMD EPYC).", "r²SCAN DFPT permittivity and Born charges with their ground state (8 atoms, 80 k-points, further k-points of its own for the field's response): 17 s on 16 vCPUs (AMD EPYC).", "r²SCAN+rVV10 single point with band energies, 2 runs (8 atoms, 45 k-points): 7 s (bands at 190 k-points) and 8 s (bands at 98 k-points) on 16 vCPUs (AMD EPYC).", "r²SCAN+rVV10 single point with band energies, 7 runs (8 atoms, 45 k-points): from 5 s (bands at 1 k-point) to 13 s (bands at 53 k-points) on 4 vCPUs (AMD EPYC), summing to 59 s.", "Together these used 21 vCPU-minutes."]}}